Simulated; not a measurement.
{"formula": "LaMnN2", "space_group": "C2", "property": "altermagnetism and spin splitting", "method": {"name": "r²SCAN", "program": "dft", "known_error": "Its classing of a given order agreed with a second analysis for all 137 antiferromagnets in our tests, so it is as sure as the calculated order and structure."}, "notes": ["The remaining notes are on the crystal's structure and ground state.", "r²SCAN can choose the wrong magnetic order, or give one to a crystal that really has none."], "caution": "The crystal's structure or ground state is in some doubt; see the notes after the results.", "structure": {"cell": {"a": 9.483, "b": 5.749, "c": 6.534, "beta": 90.32}, "sites": [["La", "2a", 0, 0, 0], ["La", "4c", 0.1771, 0.49, 0.6697], ["Mn", "2b", 0, 0.0688, 0.5], ["Mn", "4c", 0.1971, 0.4608, 0.1682], ["N", "4c", 0.0697, 0.2568, 0.3099], ["N", "4c", 0.1433, 0.921, 0.6211], ["N", "4c", 0.2221, 0.7635, 0.0505]], "relaxed_in": "r²SCAN", "starting_structure": "a calculated one from the Alexandria database"}, "values": {"is_altermagnet": false, "largest_spin_moment_within_a_sphere_μB": 3.07}, "ground_state": {"method": "r²SCAN", "program": "dft", "energy_above_hull_meV_per_atom": 19, "magnetic_order": "antiferromagnetic"}, "notes_on_the_results": {"notes": ["In the calculated order, spins are opposed in half of the Mn1–Mn2 pairs at 3.65 Å and in all of the Mn2–Mn2 pairs at 3.76 Å. An element's sites are numbered as they come in the structure. The real crystal's pattern can be another.", "It isn't an altermagnet, since a translation takes one spin's atoms to the other's, which makes the two spins' bands the same at every k-point.", "The remaining notes are on the crystal's structure and ground state.", "The starting structure has space group P3_121 with 12 atoms in the primitive cell.", "The crystal lies 19 meV per atom above another structure of this formula, one from our own calculations in space group Pmmn.", "Against the structure on which the magnetic orders were first compared, the change to the lowest one's structure strains the crystal by up to 2.8% and shifts atoms by up to 0.19 Å.", "Calculated moments can open a gap as narrow as this crystal's in one that is really a metal, as r²SCAN's do in TaSe₂, though a real gap may also be wider.", "The search for the ground state also went on from the structure and moments of another calculation of this crystal, which had ended lower than its usual starts, and whose times aren't counted here. That calculation began from its own structure, in space group P1, which may have been a measured one."]}}